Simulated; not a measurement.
{"film": "amorphous In–Ga–Zn oxide (In:Ga:Zn = 3:2:1)", "defect": "one added H", "method": "Plane-wave PAW DFT in VASP 6.6.1, with the potentials In_d, Ga_d_GW, Zn, O and H, at 450 eV, in a periodic amorphous cell of about 72 metal atoms, made self-consistent at the one k-point (¼, ¼, ¼). Each run begins with a rough one in PBEsol, which in a charged cell gives a BRMIX warning, as it starts from neutral atoms. Every run is a single point at a structure that r²SCAN relaxed in our DFT code, in a cell that a learned potential had quenched. A defect's structure is a minimum from a search about one site. It needn't be the lowest there, nor its charge the stable one. The cell has one defect for about 100 O, and a uniform background cancels any charge. Its O are matched to the perfect film's by the least movement, which also names any vacant site, and a distance from the defect is from the nearest of that site and its H. r²SCAN and LAK are meta-GGAs, and HSE06 is a screened hybrid. A shift is a core electron's binding energy, as XPS sees it, less its element's mean in the perfect cell. An initial-state shift has no hole, and is that of the depth of r²SCAN's 1s level, for the metals too. A shift with the hole comes from the cost in total energy of taking an electron from one atom's O 1s, In 3d, Ga 2p or Zn 2p shell and out of the cell, while the valence electrons relax, without spin, and the atoms and the other core electrons are held. That cost less the 1s level's depth is set against its mean over eight O, or two atoms of that metal, drawn at random from the perfect cell, and the difference is added to the initial-state shift. A defect's cell is aligned with the perfect one on the levels of the half of the atoms that lie furthest from the defect. The atoms described are any hydroxyl's O, the nearest metal to any H on metal and, where electrons are trapped, the nearby metal or pair of metals whose spheres gain most s electrons in r²SCAN. Beside an H, those must also match the metals that hold the electrons in our DFT code. If that leaves no O or no metal, the most changed one is added, which is that within 4 Å whose 1s level the defect moves most, up or down. In, Ga and Zn count as bonded to O within 2.65, 2.35 and 2.5 Å, and to H within 2.45, 2.2 and 2.25, and H to O within 1.3.", "film's_making": "The film is modelled by 8 cubic, periodic and stoichiometric cells of 174 atoms, with no surface and no hydrogen of their own. A learned potential cooled each from a melt, at 10 K/ps from 1,900 to 700 K, at no pressure. r²SCAN relaxed the cells to zero pressure, though a cube keeps a shear stress of about 1 GPa, and aged them: it put a vacancy (neutral, and +2) or a proton at each O, or a hydride beside each metal atom, relaxed, undid that and relaxed again, and kept any form that was over 0.04 eV lower with no O–O or metal–metal bond. A wider search can still find lower ones. A sputtered or ALD film isn't made so, and its structure may differ.", "known_errors": "An initial-state shift can have the wrong sign beside a defect: in our first 450 or so defects, r²SCAN's hole added 0.4 to 1.0 eV at a hydroxyl, and took 0.3 to 1.0 eV from a metal with trapped electrons, 0.2 ± 0.1 from a hydride's metal and 0.1 ± 0.2 from an O beside a vacancy. Beside a charged defect that was alone, with no free carriers, the shifts would be roughly 0.2 eV higher for each positive charge and lower for each negative one, which can be 100% of them, and that isn't added. The few drawn atoms leave the zero of the shifts with a hole unsure by about 0.04 eV, or 8% of a shift of 0.5 eV. In five defects' cells, a cutoff of 600 eV or four k-points moved r²SCAN's shifts by at most 0.01 eV, or 2% of their mean size. Between gases, such shifts were within about 5% of those of PySCF with all electrons, though each metal had only two or three gases. No larger cell was tried, and no second code has repeated a film.", "lab_check": "Against hydroxyls' measured O 1s shifts in eight crystalline hydroxides and oxyhydroxides, r²SCAN's were 14% (0.16 eV) off on average, mostly too small, which passes our bar of 25%. LAK's and HSE06's were 12% off. In amorphous InGaZnO₄, ZnGa₂O₄ and ZnAl₂O₄, seven separations of O 1s from a metal's line, less the same in that metal's own oxide, were 92% (0.23 eV) off in r²SCAN, which misses that bar, though the sources themselves scatter by 0.1 to 0.3 eV. The shifts of metal–metal bonds in GaSe and InSe had the right sign and were 33% too small, but are too few for a test. No shift at a vacancy or a hydride was checked.", "series": "XPS shifts: added H atoms in amorphous In–Ga–Zn oxide (In:Ga:Zn = 3:2:1)", "cell": {"name": "cell 2, site 82", "atoms_with_no_defect": "In36 Ga24 Zn12 O102", "side_Å": 13.08, "film's_density_g/cm³": 6.15}, "charge": "−1", "hydrogen_is": "a hydroxyl", "atoms_within_4_Å_of_the_defect_or_described_below,_by_their_numbers_in_this_cell,_xyz_in_Å": "H 174: 0.00 0.00 0.00; O 82: 0.87 -0.45 -0.05; O 140: -0.31 1.73 0.80; Zn 67: 1.60 1.56 0.32; In 3: 0.76 -1.68 -1.76; O 88: -1.17 -0.80 -2.18; Ga 38: -0.74 0.90 2.37; O 143: 0.44 -0.44 2.78; In 1: 0.85 -2.16 1.64; O 154: -1.05 1.99 -2.17; O 87: -2.34 0.06 2.16; In 12: -1.83 2.80 -0.26; O 132: -1.16 -2.87 1.60; O 94: 1.79 2.74 -1.31; O 173: 0.49 -3.50 -0.69; O 163: 2.63 -0.99 -2.41; O 108: 3.66 0.74 -0.31; Ga 46: -1.13 0.53 -3.53; Ga 44: 0.55 2.72 -2.63; Zn 60: -3.40 0.69 -1.86; O 121: -3.63 1.54 -0.14; In 10: 2.56 -3.95 0.14", "about_this_form": ["In r²SCAN this form's highest filled level lies over the conduction edge or within 0.3 eV of it, so in a larger cell the band may take its electrons.", "Its H is bonded as at charge +1, and metals nearby trap the two further electrons. Except in Ga-rich films with no In, such forms nearly always lie over their site's form at +1 in HSE06, even with the Fermi level at the conduction edge."], "atoms": [{"line": "O 1s of atom 82", "is": "a hydroxyl's O", "neighbours_(and_how_many_O_each_metal_has)": "In at 2.10 Å (5 O), Zn at 2.17 Å (5 O), In at 2.41 Å (4 O); H at 0.979 Å", "from_the_defect_Å": 0.98, "in_the_perfect_film": "Zn at 2.01 Å (5 O), In at 2.04 Å (5 O), In at 2.10 Å (5 O)", "moved_from_there_Å": 0.6, "initial-state_shift_in_r²SCAN_eV": 0.61, "of_which_the_change_from_the_perfect_film_eV": 0.98, "shift_with_the_hole_eV": {"r²SCAN": 1.11, "LAK": 1.21, "HSE06": 1.09}}, {"line": "In 3d of atom 1", "is": "a metal with a share of the trapped electrons", "neighbours": "O at 2.10, 2.13, 2.35 and 2.41 Å; nearest metal In at 2.89 Å", "from_the_defect_Å": 2.85, "in_the_perfect_film": "O at 2.07, 2.10, 2.11, 2.11 and 2.22 Å; nearest metal Zn at 2.94 Å", "moved_from_there_Å": 0.33, "s_electrons_gained_in_r²SCAN": 0.15, "initial-state_shift_in_r²SCAN_eV": -0.06, "of_which_the_change_from_the_perfect_film_eV": 0.34, "shift_with_the_hole_eV": {"r²SCAN": -0.84, "LAK": -0.87, "HSE06": -0.96}}, {"line": "In 3d of atom 10", "is": "a metal with a share of the trapped electrons", "neighbours": "O at 2.22, 2.24, 2.26, 2.27, 2.30 and 2.58 Å; nearest metal In at 2.89 Å", "from_the_defect_Å": 4.71, "in_the_perfect_film": "O at 2.12, 2.16, 2.16, 2.18, 2.24 and 2.27 Å; nearest metal Ga at 2.95 Å", "moved_from_there_Å": 0.29, "s_electrons_gained_in_r²SCAN": 0.06, "initial-state_shift_in_r²SCAN_eV": 0.4, "of_which_the_change_from_the_perfect_film_eV": 0.15, "shift_with_the_hole_eV": {"r²SCAN": -0.17, "LAK": -0.18, "HSE06": -0.28}}], "other_atoms_within_4_Å": {"columns": "the atom (and its neighbours), its distance from the defect in Å, its initial-state shift in r²SCAN, and the change in that from the perfect film, in eV", "rows": ["O 140 (InGaZn) 1.93 -0.46 0.27", "Zn 67 (5 O) 2.26 -0.23 0.39", "In 3 (5 O) 2.54 0.45 -0.05", "O 88 (InGa2) 2.60 0.33 -0.13", "Ga 38 (4 O) 2.64 -0.38 0.27", "O 143 (InGaZn) 2.85 -0.41 0.25", "O 154 (InGa2) 3.12 -0.46 0.01", "O 87 (In2Ga) 3.19 -0.41 0.06", "In 12 (6 O) 3.36 -0.41 0.06", "O 132 (In3) 3.48 -0.48 0.12", "O 94 (InGaZn) 3.52 -0.27 0.14", "O 173 (In4) 3.60 -0.09 -0.61", "O 163 (In2GaZn) 3.70 0.87 -0.10", "O 108 (In2GaZn) 3.74 -0.04 0.34", "Ga 46 (5 O) 3.75 0.35 0.05", "Ga 44 (4 O) 3.82 0.05 0.07", "Zn 60 (4 O) 3.94 0.33 0.05", "O 121 (In3Zn) 3.95 0.26 0.16"]}, "initial-state_shifts_in_r²SCAN_of_the_cell's_101_O_other_than_a_hydroxyl's": {"mean_change_from_the_perfect_film_of_the_11_within_4_Å_eV": 0.05, "greatest_eV": {"here": 0.96, "at_the_same_sites_in_the_perfect_film": 0.97}, "number_over_+0.8_eV": {"here": 2, "at_the_same_sites_in_the_perfect_film": 3}}, "rough_addition_to_the_shifts_beside_the_defect_if_it_were_alone,_with_no_background_or_free_carriers,_as_a_point_charge_in_the_film's_calculated_static_permittivity_eV": -0.19, "mean_seconds_for_one_hole_on_16_vCPUs,_with_the_last_two_starting_from_r²SCAN's_orbitals": {"the start in PBEsol": 253, "r²SCAN": 410, "LAK": 501, "HSE06": 3020}, "run_times": ["r²SCAN ground state, with core levels and field gradients, in VASP, 2 runs (174 to 175 atoms): 671 to 723 s each on 16 vCPUs (AMD EPYC, Intel Xeon).", "single points with a core hole in r²SCAN, then LAK, then HSE06, in VASP, 3 runs (175 atoms): 3,520 to 4,767 s each on 16 vCPUs (AMD EPYC, Intel Xeon).", "LAK ground state, with core levels and field gradients, in VASP (175 atoms): 1,224 s on 16 vCPUs (AMD EPYC).", "HSE06 ground state, with core levels and field gradients, in VASP (175 atoms): 3,357 s on 16 vCPUs (Intel Xeon)."]}